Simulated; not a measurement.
{"series": "dissociative adsorption, as the reaction changes (crystal: Si; face: (001)-2×1; cover of the other sites: none; at neighbouring atoms of two dimers in one row (bare Si and bare Si))", "what_changes": "the reaction", "about": "These values are gathered from the members' own records, and the series may have further members that aren't given here. A pair of members is compared in the methods that have both. The methods disagree on it if two put it in opposite orders, each by more than any stated margin, and it's otherwise too close to tell if one is within that margin. Signs are counted likewise. A percentage is null where the mean size is within the margin. Agreement between methods doesn't show that they're right.", "quantities": [{"quantity": "the barrier from the lowest earlier minimum on the surface to the saddle, in eV", "methods_and_checks": ["Plane-wave PAW DFT on slabs in VASP 6.6.1, with no zero-point terms. A learned potential proposed the structures, r²SCAN+rVV10 converged them, and any other method is a single point on those. This sort of step missed our check against measurements. Against 3 measured activation energies of hydrides' and HCl's sticking on Si(001) and Ge(001), with zero-point terms added and the lowest of our mechanisms for each, r²SCAN+rVV10 was off by 0.33 eV on average (98% of their mean size), and too low in each. On the same structures the error was 0.26 eV (77%) in HSE06-D3(BJ), 0.21 eV (62%) in rev-vdW-DF2, 0.19 eV (57%) in RPBE. An apparent activation energy of sticking is only a rough measure of the saddle's energy from the gas. These checks, and any counts of repeated searches, are from calculations in our DFT code, another code. On our DFT code's structures for 81 cases, VASP's barriers and energies differed from that code's by a mean 0.016 eV in r²SCAN+rVV10 (1.4% of their mean size), by 0.009 eV or less in HSE06-D3(BJ) and RPBE (under 1%), and by 0.031 eV in rev-vdW-DF2 (3%). In the 38 quickest of 64 cases that were repeated whole, r²SCAN+rVV10's values differed by a median 0.013 eV (1%). But three of those searches ended with another path or site, and had values up to fourfold, or 1.5 eV, apart. RPBE has no dispersion term, so can put a state that dispersion binds, as it does a large adsorbed molecule, far too high. The methods' agreement is therefore also counted without it."], "members": [{"member": "GeH₃C₄H₉(g) → GeH₂C₄H₉* + H*", "note": "Its own record lists a doubt.", "r²SCAN+rVV10": 0.38, "HSE06-D3(BJ)": 0.47, "rev-vdW-DF2": 0.34, "RPBE": 0.27}, {"member": "GeH₃SiH₃(g) → GeH₂SiH₃* + H*", "r²SCAN+rVV10": 0.24, "HSE06-D3(BJ)": 0.35, "rev-vdW-DF2": 0.26, "RPBE": 0.21}], "agreement": {"margin": 0.03, "all methods but RPBE": {"on_each_member's_sign": {"agree": 2, "disagree": 0}, "on_each_pair's_order": {"agree": 1, "disagree": 0}}, "all methods": {"on_each_member's_sign": {"agree": 2, "disagree": 0}, "on_each_pair's_order": {"agree": 1, "disagree": 0}}, "HSE06-D3(BJ) against r²SCAN+rVV10": {"on_each_member's_sign": {"agree": 2, "disagree": 0}, "on_each_pair's_order": {"agree": 1, "disagree": 0}, "mean_difference": 0.1, "mean_absolute_difference_as_percent_of_the_mean_size": 32.3, "mean_absolute_difference_in_changes_between_members_as_percent_of_their_mean_size": 14.3}, "rev-vdW-DF2 against r²SCAN+rVV10": {"on_each_member's_sign": {"agree": 2, "disagree": 0}, "on_each_pair's_order": {"agree": 1, "disagree": 0}, "mean_difference": -0.01, "mean_absolute_difference_as_percent_of_the_mean_size": 9.7, "mean_absolute_difference_in_changes_between_members_as_percent_of_their_mean_size": 42.9}, "RPBE against r²SCAN+rVV10": {"on_each_member's_sign": {"agree": 2, "disagree": 0}, "on_each_pair's_order": {"agree": 1, "disagree": 0}, "mean_difference": -0.07, "mean_absolute_difference_as_percent_of_the_mean_size": 22.6, "mean_absolute_difference_in_changes_between_members_as_percent_of_their_mean_size": 57.1}}}, {"quantity": "the largest rise on the whole way from the reactants to the products, any desorption included, in eV", "methods_and_checks": ["Plane-wave PAW DFT on slabs in VASP 6.6.1, with no zero-point terms. A learned potential proposed the structures, r²SCAN+rVV10 converged them, and any other method is a single point on those. This sort of step missed our check against measurements. Against 3 measured activation energies of hydrides' and HCl's sticking on Si(001) and Ge(001), with zero-point terms added and the lowest of our mechanisms for each, r²SCAN+rVV10 was off by 0.33 eV on average (98% of their mean size), and too low in each. On the same structures the error was 0.26 eV (77%) in HSE06-D3(BJ), 0.21 eV (62%) in rev-vdW-DF2, 0.19 eV (57%) in RPBE. An apparent activation energy of sticking is only a rough measure of the saddle's energy from the gas. These checks, and any counts of repeated searches, are from calculations in our DFT code, another code. On our DFT code's structures for 81 cases, VASP's barriers and energies differed from that code's by a mean 0.016 eV in r²SCAN+rVV10 (1.4% of their mean size), by 0.009 eV or less in HSE06-D3(BJ) and RPBE (under 1%), and by 0.031 eV in rev-vdW-DF2 (3%). In the 38 quickest of 64 cases that were repeated whole, r²SCAN+rVV10's values differed by a median 0.013 eV (1%). But three of those searches ended with another path or site, and had values up to fourfold, or 1.5 eV, apart. RPBE has no dispersion term, so can put a state that dispersion binds, as it does a large adsorbed molecule, far too high. The methods' agreement is therefore also counted without it."], "members": [{"member": "GeH₃C₄H₉(g) → GeH₂C₄H₉* + H*", "note": "Its own record lists a doubt.", "r²SCAN+rVV10": 0.38, "HSE06-D3(BJ)": 0.47, "rev-vdW-DF2": 0.34, "RPBE": 0.39}, {"member": "GeH₃SiH₃(g) → GeH₂SiH₃* + H*", "r²SCAN+rVV10": 0.24, "HSE06-D3(BJ)": 0.35, "rev-vdW-DF2": 0.26, "RPBE": 0.27}], "agreement": {"margin": 0.03, "all methods but RPBE": {"on_each_member's_sign": {"agree": 2, "disagree": 0}, "on_each_pair's_order": {"agree": 1, "disagree": 0}}, "all methods": {"on_each_member's_sign": {"agree": 2, "disagree": 0}, "on_each_pair's_order": {"agree": 1, "disagree": 0}}, "HSE06-D3(BJ) against r²SCAN+rVV10": {"on_each_member's_sign": {"agree": 2, "disagree": 0}, "on_each_pair's_order": {"agree": 1, "disagree": 0}, "mean_difference": 0.1, "mean_absolute_difference_as_percent_of_the_mean_size": 32.3, "mean_absolute_difference_in_changes_between_members_as_percent_of_their_mean_size": 14.3}, "rev-vdW-DF2 against r²SCAN+rVV10": {"on_each_member's_sign": {"agree": 2, "disagree": 0}, "on_each_pair's_order": {"agree": 1, "disagree": 0}, "mean_difference": -0.01, "mean_absolute_difference_as_percent_of_the_mean_size": 9.7, "mean_absolute_difference_in_changes_between_members_as_percent_of_their_mean_size": 42.9}, "RPBE against r²SCAN+rVV10": {"on_each_member's_sign": {"agree": 2, "disagree": 0}, "on_each_pair's_order": {"agree": 1, "disagree": 0}, "mean_difference": 0.02, "mean_absolute_difference_as_percent_of_the_mean_size": 6.5, "mean_absolute_difference_in_changes_between_members_as_percent_of_their_mean_size": 14.3}}}, {"quantity": "the saddle's energy from the gas, in eV", "methods_and_checks": ["Plane-wave PAW DFT on slabs in VASP 6.6.1, with no zero-point terms. A learned potential proposed the structures, r²SCAN+rVV10 converged them, and any other method is a single point on those. This sort of step missed our check against measurements. Against 3 measured activation energies of hydrides' and HCl's sticking on Si(001) and Ge(001), with zero-point terms added and the lowest of our mechanisms for each, r²SCAN+rVV10 was off by 0.33 eV on average (98% of their mean size), and too low in each. On the same structures the error was 0.26 eV (77%) in HSE06-D3(BJ), 0.21 eV (62%) in rev-vdW-DF2, 0.19 eV (57%) in RPBE. An apparent activation energy of sticking is only a rough measure of the saddle's energy from the gas. These checks, and any counts of repeated searches, are from calculations in our DFT code, another code. On our DFT code's structures for 81 cases, VASP's barriers and energies differed from that code's by a mean 0.016 eV in r²SCAN+rVV10 (1.4% of their mean size), by 0.009 eV or less in HSE06-D3(BJ) and RPBE (under 1%), and by 0.031 eV in rev-vdW-DF2 (3%). In the 38 quickest of 64 cases that were repeated whole, r²SCAN+rVV10's values differed by a median 0.013 eV (1%). But three of those searches ended with another path or site, and had values up to fourfold, or 1.5 eV, apart. RPBE has no dispersion term, so can put a state that dispersion binds, as it does a large adsorbed molecule, far too high. The methods' agreement is therefore also counted without it."], "members": [{"member": "GeH₃C₄H₉(g) → GeH₂C₄H₉* + H*", "note": "Its own record lists a doubt.", "r²SCAN+rVV10": -0.46, "HSE06-D3(BJ)": -0.51, "rev-vdW-DF2": -0.45, "RPBE": 0.39}, {"member": "GeH₃SiH₃(g) → GeH₂SiH₃* + H*", "r²SCAN+rVV10": -0.5, "HSE06-D3(BJ)": -0.56, "rev-vdW-DF2": -0.45, "RPBE": 0.27}], "agreement": {"margin": 0.03, "all methods but RPBE": {"on_each_member's_sign": {"agree": 2, "disagree": 0}, "on_each_pair's_order": {"agree": 0, "disagree": 0, "too_close_to_tell": 1}}, "all methods": {"on_each_member's_sign": {"agree": 0, "disagree": 2}, "on_each_pair's_order": {"agree": 0, "disagree": 0, "too_close_to_tell": 1}}, "HSE06-D3(BJ) against r²SCAN+rVV10": {"on_each_member's_sign": {"agree": 2, "disagree": 0}, "on_each_pair's_order": {"agree": 1, "disagree": 0}, "mean_difference": -0.055, "mean_absolute_difference_as_percent_of_the_mean_size": 11.5, "mean_absolute_difference_in_changes_between_members_as_percent_of_their_mean_size": 25.0}, "rev-vdW-DF2 against r²SCAN+rVV10": {"on_each_member's_sign": {"agree": 2, "disagree": 0}, "on_each_pair's_order": {"agree": 0, "disagree": 0, "too_close_to_tell": 1}, "mean_difference": 0.03, "mean_absolute_difference_as_percent_of_the_mean_size": 6.2, "mean_absolute_difference_in_changes_between_members_as_percent_of_their_mean_size": 100.0}, "RPBE against r²SCAN+rVV10": {"on_each_member's_sign": {"agree": 0, "disagree": 2}, "on_each_pair's_order": {"agree": 1, "disagree": 0}, "mean_difference": 0.81, "mean_absolute_difference_as_percent_of_the_mean_size": 168.8, "mean_absolute_difference_in_changes_between_members_as_percent_of_their_mean_size": 200.0}}}, {"quantity": "the adsorption energy, in eV", "methods_and_checks": ["Plane-wave PAW DFT on slabs in VASP 6.6.1, with no zero-point terms. A learned potential proposed the structures, r²SCAN+rVV10 converged them, and any other method is a single point on those. This sort of step missed our check against measurements. Against 3 measured activation energies of hydrides' and HCl's sticking on Si(001) and Ge(001), with zero-point terms added and the lowest of our mechanisms for each, r²SCAN+rVV10 was off by 0.33 eV on average (98% of their mean size), and too low in each. On the same structures the error was 0.26 eV (77%) in HSE06-D3(BJ), 0.21 eV (62%) in rev-vdW-DF2, 0.19 eV (57%) in RPBE. An apparent activation energy of sticking is only a rough measure of the saddle's energy from the gas. These checks, and any counts of repeated searches, are from calculations in our DFT code, another code. On our DFT code's structures for 81 cases, VASP's barriers and energies differed from that code's by a mean 0.016 eV in r²SCAN+rVV10 (1.4% of their mean size), by 0.009 eV or less in HSE06-D3(BJ) and RPBE (under 1%), and by 0.031 eV in rev-vdW-DF2 (3%). In the 38 quickest of 64 cases that were repeated whole, r²SCAN+rVV10's values differed by a median 0.013 eV (1%). But three of those searches ended with another path or site, and had values up to fourfold, or 1.5 eV, apart. RPBE has no dispersion term, so can put a state that dispersion binds, as it does a large adsorbed molecule, far too high. The methods' agreement is therefore also counted without it."], "members": [{"member": "GeH₃C₄H₉(g) → GeH₂C₄H₉* + H*", "note": "Its own record lists a doubt.", "r²SCAN+rVV10": -0.84, "HSE06-D3(BJ)": -0.98, "rev-vdW-DF2": -0.78, "RPBE": 0.12}, {"member": "GeH₃SiH₃(g) → GeH₂SiH₃* + H*", "r²SCAN+rVV10": -0.74, "HSE06-D3(BJ)": -0.91, "rev-vdW-DF2": -0.71, "RPBE": 0.06}], "agreement": {"margin": 0.03, "all methods but RPBE": {"on_each_member's_sign": {"agree": 2, "disagree": 0}, "on_each_pair's_order": {"agree": 1, "disagree": 0}}, "all methods": {"on_each_member's_sign": {"agree": 0, "disagree": 2}, "on_each_pair's_order": {"agree": 0, "disagree": 1}}, "HSE06-D3(BJ) against r²SCAN+rVV10": {"on_each_member's_sign": {"agree": 2, "disagree": 0}, "on_each_pair's_order": {"agree": 1, "disagree": 0}, "mean_difference": -0.155, "mean_absolute_difference_as_percent_of_the_mean_size": 19.6, "mean_absolute_difference_in_changes_between_members_as_percent_of_their_mean_size": 30.0}, "rev-vdW-DF2 against r²SCAN+rVV10": {"on_each_member's_sign": {"agree": 2, "disagree": 0}, "on_each_pair's_order": {"agree": 1, "disagree": 0}, "mean_difference": 0.045, "mean_absolute_difference_as_percent_of_the_mean_size": 5.7, "mean_absolute_difference_in_changes_between_members_as_percent_of_their_mean_size": 30.0}, "RPBE against r²SCAN+rVV10": {"on_each_member's_sign": {"agree": 0, "disagree": 2}, "on_each_pair's_order": {"agree": 0, "disagree": 1}, "mean_difference": 0.88, "mean_absolute_difference_as_percent_of_the_mean_size": 111.4, "mean_absolute_difference_in_changes_between_members_as_percent_of_their_mean_size": 160.0}}}, {"quantity": "the reaction energy, in eV", "methods_and_checks": ["Plane-wave PAW DFT on slabs in VASP 6.6.1, with no zero-point terms. A learned potential proposed the structures, r²SCAN+rVV10 converged them, and any other method is a single point on those. This sort of step missed our check against measurements. Against 3 measured activation energies of hydrides' and HCl's sticking on Si(001) and Ge(001), with zero-point terms added and the lowest of our mechanisms for each, r²SCAN+rVV10 was off by 0.33 eV on average (98% of their mean size), and too low in each. On the same structures the error was 0.26 eV (77%) in HSE06-D3(BJ), 0.21 eV (62%) in rev-vdW-DF2, 0.19 eV (57%) in RPBE. An apparent activation energy of sticking is only a rough measure of the saddle's energy from the gas. These checks, and any counts of repeated searches, are from calculations in our DFT code, another code. On our DFT code's structures for 81 cases, VASP's barriers and energies differed from that code's by a mean 0.016 eV in r²SCAN+rVV10 (1.4% of their mean size), by 0.009 eV or less in HSE06-D3(BJ) and RPBE (under 1%), and by 0.031 eV in rev-vdW-DF2 (3%). In the 38 quickest of 64 cases that were repeated whole, r²SCAN+rVV10's values differed by a median 0.013 eV (1%). But three of those searches ended with another path or site, and had values up to fourfold, or 1.5 eV, apart. RPBE has no dispersion term, so can put a state that dispersion binds, as it does a large adsorbed molecule, far too high. The methods' agreement is therefore also counted without it."], "members": [{"member": "GeH₃C₄H₉(g) → GeH₂C₄H₉* + H*", "note": "Its own record lists a doubt. In RPBE another of its products lies lower.", "r²SCAN+rVV10": -2.59, "HSE06-D3(BJ)": -2.66, "rev-vdW-DF2": -2.17, "RPBE": -1.26}, {"member": "GeH₃SiH₃(g) → GeH₂SiH₃* + H*", "note": "In RPBE another of its products lies lower.", "r²SCAN+rVV10": -2.6, "HSE06-D3(BJ)": -2.68, "rev-vdW-DF2": -2.19, "RPBE": -1.45}], "agreement": {"margin": 0.03, "all methods but RPBE": {"on_each_member's_sign": {"agree": 2, "disagree": 0}, "on_each_pair's_order": {"agree": 0, "disagree": 0, "too_close_to_tell": 1}}, "all methods": {"on_each_member's_sign": {"agree": 2, "disagree": 0}, "on_each_pair's_order": {"agree": 0, "disagree": 0, "too_close_to_tell": 1}}, "HSE06-D3(BJ) against r²SCAN+rVV10": {"on_each_member's_sign": {"agree": 2, "disagree": 0}, "on_each_pair's_order": {"agree": 0, "disagree": 0, "too_close_to_tell": 1}, "mean_difference": -0.075, "mean_absolute_difference_as_percent_of_the_mean_size": 2.9, "mean_absolute_difference_in_changes_between_members_as_percent_of_their_mean_size": null}, "rev-vdW-DF2 against r²SCAN+rVV10": {"on_each_member's_sign": {"agree": 2, "disagree": 0}, "on_each_pair's_order": {"agree": 0, "disagree": 0, "too_close_to_tell": 1}, "mean_difference": 0.415, "mean_absolute_difference_as_percent_of_the_mean_size": 16.0, "mean_absolute_difference_in_changes_between_members_as_percent_of_their_mean_size": null}, "RPBE against r²SCAN+rVV10": {"on_each_member's_sign": {"agree": 2, "disagree": 0}, "on_each_pair's_order": {"agree": 0, "disagree": 0, "too_close_to_tell": 1}, "mean_difference": 1.24, "mean_absolute_difference_as_percent_of_the_mean_size": 47.8, "mean_absolute_difference_in_changes_between_members_as_percent_of_their_mean_size": null}}}]}